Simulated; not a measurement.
{"formula": "Sb2Se3", "space_group": "C2/m", "property": "doping limits", "method": {"name": "r²SCAN+rVV10 supercells of the charged native defects, at one k-point, corrected for their size, and set against HSE06's band edges", "program": "VASP 6.6.1, with our DFT code for the band edges and the permittivity, and pydefect 0.10.1 for the correction", "known_error": "Where two crystals' limits differed by 0.75 eV or more, the one with the lower value had reached the higher measured carrier density in 26 of 26 p-type pairs, mostly against three oxides, and 36 of 47 n-type ones, and in wide gaps the limits can be too hopeful by 0.7 eV or more."}, "notes": ["The limits are from vacancies of Sb and Se; interstitial Sb and Se; the antisites Se on Sb and Sb on Se. Net charges are in brackets, with any spin. With its electrons paired, each is taken at its usual charges. Unpaired electrons are tried where one of those states has a level for them. A listed state needn't be the defect's stable one anywhere in the gap, and at a high charge may include carriers that the host traps beside it. The supercell has 50 atoms, and its images lie 9.9 Å apart. There, at one mean-value k-point, away from Γ, VASP relaxed 30 defect structures with PBEsol, and then, with r²SCAN+rVV10, each defect's best at each charge that it held. A relaxation stops, often at its first step in the second functional, once it is predicted to gain under 4 meV more in the first or 8 meV in the second, and that gain is counted. One that runs out of steps may have up to 50 meV left. The size correction (after Kumagai and Oba) uses a static permittivity of 19 to 121 by axis.", "A limit is the Fermi level at which the first of these native defects costs nothing, and says nothing of whether a dopant dissolves or is shallow.", "The remaining notes are on the crystal's structure and ground state.", "Without spin–orbit coupling, a narrow gap in r²SCAN+rVV10 of a compound of Sb, Te, Hg or Tl can be too wide as well as too narrow."], "caution": "The crystal's structure or ground state is in some doubt; see the notes after the results.", "values": {"host_band_gap_eV": 0.83, "p_type_limit_above_valence_band_eV": -0.14, "n_type_limit_below_conduction_band_eV": 0.17, "growth_for_these_limits": "the best for each doping"}, "structure": {"cell": {"a": 14.096, "b": 4, "c": 9.913, "beta": 96.68}, "sites": [["Sb", "4i", 0.1142, 0, 0.4524], ["Sb", "4i", 0.3044, 0, 0.8632], ["Se", "4i", 0.1245, 0, 0.9616], ["Se", "4i", 0.2761, 0, 0.3452], ["Se", "4i", 0.4689, 0, 0.7088]], "relaxed_in": "r²SCAN+rVV10", "starting_structure": "a guess, made by putting other elements into another crystal's structure, and relaxing or resizing it with learned potentials"}, "ground_state": {"method": "r²SCAN+rVV10", "program": "our DFT code", "energy_above_hull_meV_per_atom": 16, "magnetic_order": "none"}, "notes_on_the_results": {"notes": ["Aligned by the mean electrostatic potential, HSE06's valence-band top lies 0.13 eV below r²SCAN+rVV10's, and its conduction-band bottom 0.11 eV above r²SCAN+rVV10's, whose gap is 0.59 eV with the supercell's settings. These values leave out spin–orbit coupling, which narrows the ground state's gap by 0.07 eV. The chemical potentials are bounded by the crystal's competing phases, calculated in our DFT code with r²SCAN+rVV10 at 0 K. Any lower form of its own formula is ignored.", "p-type limit: −0.14 eV, counted from the valence-band top into the gap, and so inside the band. Only with the Fermi level there would the Se vacancy (2+) cost nothing. By HSE06's edges that is too near the edge to tell whether p-type doping is hindered. This is in the growth that favours p-type doping most, with chemical potentials, counted from the elements at 0 K, of −0.55 eV for Sb and −0.09 eV for Se, in equilibrium with solid SbSe₂ (structure by analogy). The limit depends on how stable solid SbSe₂ really is, for which only a predicted structure was used.", "In that growth, with the Fermi level at the valence-band top, the formation energies, in the order in which the donors would pin it, are 0.27 eV for the Se vacancy (2+), 0.73 eV for interstitial Sb (5+), 0.68 eV for interstitial Sb (4+, spin 1/2), 0.59 eV for interstitial Sb (3+), 1.29 eV for interstitial Sb (2+, spin 1/2), 0.66 eV for Se on Sb (+) and 0.87 eV for the Se vacancy (+, spin 1/2). Where a defect costs more at a greater charge, by these energies it never takes that charge with the Fermi level in the gap. Around the Se vacancy (2+), its 3 nearest Sb (at first 2.76 to 2.82 Å away) move by up to 0.1 Å outwards and 0.1 Å inwards.", "n-type limit: 0.17 eV, counted from the conduction-band bottom into the gap. With the Fermi level there, the Sb vacancy (3−) costs nothing. By HSE06's edges that is too near the edge to tell whether n-type doping is hindered. This is in the growth that favours n-type doping most, with chemical potentials, counted from the elements at 0 K, of 0.00 eV for Sb and −0.45 eV for Se, in equilibrium with elemental Sb.", "In that growth, with the Fermi level at the conduction-band bottom, the formation energies, in the order in which the acceptors would pin it, are −0.50 eV for the Sb vacancy (3−), 0.10 eV for Sb on Se (−), 0.24 eV for the Se vacancy (2−) and 2.14 eV for interstitial Se (2−). Around the Sb vacancy (3−), its 5 nearest Se (at first 2.63 to 3.11 Å away) move by up to 0.2 Å outwards and 0.5 Å inwards.", "The Se vacancy (−) and interstitial Se (−) are left out, since each doesn't hold that charge here, and gives electrons to the conduction band or to distant atoms. Whether a defect holds a charge was tested only in PBEsol or r²SCAN, so a state that is left out might be held with the Fermi level between r²SCAN's band edge and HSE06's. A hole or an electron in a wide orbital that is made of a band's own states is taken to move with that band's edge from r²SCAN to HSE06. The formation energies above include that change, which is 0.27 eV for interstitial Sb (5+) and 0.13 eV for interstitial Sb (4+, spin 1/2).", "The remaining notes are on the crystal's structure and ground state.", "The crystal lies 16 meV per atom above another structure of this formula, a measured one (COD 1537807) in space group Pnma, whose strongest bonds, judged by their lengths, form chains."]}, "run_times": {"this_property": ["Our DFT code, r²SCAN single point, 2 runs (10 atoms): 9 s (40 k-points) and 14 s (144 k-points) on 4 vCPUs (AMD EPYC).", "Our DFT code, r²SCAN single point with band energies (10 atoms, 96 k-points, bands at 141 k-points): 16 s on 16 vCPUs (AMD EPYC).", "Our DFT code, r²SCAN single point with band energies, 4 runs (10 atoms): from 12 s (96 k-points, bands at 10 k-points) to 18 s (96 k-points, bands at 39 k-points) on 4 vCPUs (AMD EPYC), summing to 61 s.", "Our DFT code, HSE06 single point with band energies (10 atoms, 60 k-points, bands at 7 k-points): 3.3 min on 16 vCPUs (AMD EPYC).", "Our DFT code, r²SCAN DFPT Γ-point phonons, permittivity and Born charges with their ground state (10 atoms, 144 k-points, further k-points of its own for the field's response): 2.8 min on 16 vCPUs (AMD EPYC).", "pydefect, finite-size charge corrections, 41 runs: 2 to 4 s each on 4 vCPUs, summing to 2.1 min.", "Its runs, timed or not, include those on the perfect crystal, and any on an element, but not those behind its hull of competing phases."]}}